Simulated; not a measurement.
{"step": "Si2H6* + Cl* → SiH3SiH2* + HCl*", "face": "NbSi₂(10-12)", "about": "Part of a network of reactions for the thermal atomic layer deposition of NbSi2 on itself. The slab was cut from the crystal at rev-vdW-DF2's lattice (a = 4.810, c = 6.607 Å), and is 7.6 Å thick, with its lowest 52% of atoms held and Si outermost. In rev-vdW-DF2 it had the lowest surface energy, by only 1 to 3%, of 24 endings of 6 low-index faces that aren't polar, each in its smallest cell, at chemical potentials midway between those of the film's equilibria with its two neighbouring solids. In rev-vdW-DF2's tests of this slab with Cl, CO and an adatom, a finer k-mesh than the energies' moved an energy of adsorption by up to 0.006 eV (0.5%), a wider cell (where the site was the same) by 0.01 eV (1.0%), and more held layers by 0.03 eV (2.5%), where the percentages are of those energies' mean size.", "method": "Plane-wave PAW DFT in our DFT code. rev-vdW-DF2 made the structures and vibrations, from starts that learned potentials proposed, and r²SCAN+rVV10, optB88-vdW and RPBE are single points on those structures. optB88-vdW is close kin to rev-vdW-DF2, so their agreement shows little, and RPBE has no dispersion, so it binds large fragments too weakly. A star marks what is adsorbed. Each fragment is alone in its cell on a clean face, where a film that grows is crowded and rough. Energies are electronic, with no zero-point energy unless they say so. The slab is Nb27Si60, with its lowest 45 atoms held, in a cell of 1.53 nm² by 25 Å, with a dipole correction. Its k-mesh is 2×2 shifted for structures and 3×3 shifted for energies, which are extrapolated from a Gaussian smearing of 0.2 eV. Each energy had a search for lower electronic states. rev-vdW-DF2's also tested for a magnet, and the other methods have spin only where it found one. Wavenumbers are with the slab held still, so by the reduced mass the stretch of a bond to one of its atoms is too low, by up to about half where that atom is much the lighter. Reactants and products are each at their lowest found, and apart, from runs that aren't among those timed here. For a metal complex that any cycle doses, a whole silane, H2, O2, O3 and N2O, that is only among the forms in which it lands from the gas. Atoms count as bonded within 1.22 times the sum of their covalent radii plus 0.1 Å, and hollows of different stacking aren't told apart.", "search": "The learned potential PET-MAD began 18 scans and 40 guesses with the bonds half made, and refined the lowest, which it also tried at 24 other places. Another learned potential climbed from 32 copies of the lowest tops. DFT tried 2 of the lowest paths, and a lower one may exist. Moves between sites and conformers are taken to be faster than the step. One calculator jumped between all these structures, which is the likely cause of any warning on its trajectory's energy.", "known_errors": ["Against 15 barriers of small molecules on Ru, Rh, Ir and NiAl, derived from measurements (three are those of functionals that match molecular beams, one of them RPBE), the mean absolute error was 0.41 eV (46% of the mean size) in rev-vdW-DF2, 0.50 (55%) in r²SCAN+rVV10, 0.35 (39%) in optB88-vdW and 0.16 (18%) in RPBE. On average rev-vdW-DF2 put the 7 from the gas 0.56 eV (77%) too low, the 5 splittings on the surface 0.29 eV (31%) too low and the 3 recombinations 0.28 eV (22%) too high. In rev-vdW-DF2, 29 differences between them of over 0.2 eV (0.87 on average) were 58% off, and 86% had the right sign. So rev-vdW-DF2 missed our pass mark (0.2 eV and 25%, with differences under 50% off and 85% right in sign). RPBE met it. Trends between faces are barely tested. No measured case had a halogen, a precursor or a large ligand, or was on Mo or a silicide.", "A random 162 steps were searched again on PET-MAD alone, about three times as hard and from another seed. In rev-vdW-DF2 its top was over 0.1 eV lower (about 14% of a typical barrier) in 24, and that much higher in 11. Only 10 of the lower ones were converged saddles that lead to the products, and those were at most 0.5 eV lower.", "As a test of the program alone, VASP made r²SCAN+rVV10 single points on the same structures for 1099 steps of smaller fragments without spin. Its barriers differed from our DFT code's by a mean 0.004 eV (0.6% of their mean size), and by at most 0.03."], "outcome": "The top is a saddle that was converged on DFT's forces, with a negative curvature along its mode. DFT relaxations from its two sides gave the structures before and after it. Those could stop at 0.05 eV/Å, so either may be a shelf and no true minimum. DFT also followed that first stretch, and its top lies 1.10 eV lower in rev-vdW-DF2, though that is no converged saddle.", "top_above_the_reactants_eV": {"rev-vdW-DF2": 1.29, "r²SCAN+rVV10": 1.38, "optB88-vdW": 1.24, "RPBE": 1.37, "range": "0.14 eV, 11% of their mean size (0.14 eV without RPBE)"}, "reaction_energy_eV": {"rev-vdW-DF2": 0.65, "r²SCAN+rVV10": 0.66, "optB88-vdW": 0.85, "RPBE": 0.57, "range": "0.28 eV, 41% of their mean size (0.20 eV without RPBE)", "signs": "agree"}, "rates": {"about": "By transition-state theory, at kT/h over the highest in free energy of the top and the two sides, with no tunnelling, diffusion or count of equivalent paths. Where two fragments meet, a constant is per site, and is to be multiplied by both coverages. The adsorbate's atoms vibrate harmonically on a rigid slab, with imaginary modes and those under 50 cm⁻¹ raised to that, which understates the entropy of what is loosely bound.", "°C": [200, 300, 400], "forward": {"rev-vdW-DF2_zero_point_change_to_the_top_eV": -0.09, "rev-vdW-DF2_prefactor_over_the_top_at_300_°C_per_s": "1.8e+13", "log10_rate_constant_per_s": {"rev-vdW-DF2": [0.4, 2.7, 4.3], "r²SCAN+rVV10": [-0.6, 1.9, 3.7], "optB88-vdW": [0.9, 3.1, 4.7], "RPBE": [-0.5, 2.0, 3.7], "range": [1.5, 1.2, 1.0], "range_without_RPBE": [1.5, 1.2, 1.0]}}, "backward": {"rev-vdW-DF2_zero_point_change_to_the_top_eV": -0.03, "rev-vdW-DF2_prefactor_over_the_top_at_300_°C_per_s": "7.7e+12", "log10_rate_constant_per_s": {"rev-vdW-DF2": [6.3, 7.5, 8.3], "r²SCAN+rVV10": [5.5, 6.8, 7.7], "optB88-vdW": [9.0, 9.7, 10.2], "RPBE": [4.6, 6.1, 7.1], "range": [4.4, 3.6, 3.1], "range_without_RPBE": [3.5, 2.9, 2.5]}}}, "in_rev-vdW-DF2": {"apart": {"Si2H6*": "Si to 2 Nb and 1 Si; H to 1 Nb (×2)", "Cl*": "Cl to 1 Nb and 1 Si", "HCl*": "no bond to the slab", "SiH3SiH2*": "Si to 1 Nb and 2 Si; H to 1 Nb (×3); Si to 2 Nb and 2 Si"}, "along_the_path": {"before": {"eV_against_the_top_on_the_structures_mesh": -1.1, "parting_Si5–H7_Å": 1.7, "forming_H7–Cl9_Å": 3.65, "bonded": "Si to 1 Nb and 1 Si; H to 1 Si; H to 1 Nb; Cl to 1 Nb and 1 Si"}, "top": {"eV_against_the_top_on_the_structures_mesh": 0.0, "parting_Si5–H7_Å": 2.29, "forming_H7–Cl9_Å": 1.61, "bonded": "Si to 1 Nb and 1 Si; H to 1 Si; H to 1 Nb; Cl to 1 Nb"}, "after": {"eV_against_the_top_on_the_structures_mesh": -0.12, "parting_Si5–H7_Å": 2.72, "forming_H7–Cl9_Å": 1.32, "bonded": "Si to 1 Nb and 1 Si; H to 1 Nb; Cl to 1 Nb"}}, "at_the_top": {"bonds_to_the_slab_Å": {"Si5–Si(s)": [2.36], "Si5–Nb(s)": [2.74], "H7–Si(s)": [1.86], "H8–Nb(s)": [1.98], "Cl9–Nb(s)": [2.7]}, "own_bonds_Å": {"Si1–H2": 1.5, "Si1–H3": 1.49, "Si1–H4": 1.49, "Si1–Si5": 2.36, "Si5–H6": 1.5, "Si5–H8": 1.66, "H7–Cl9": 1.61}, "bader_charge_e": -0.57, "bader_charges_e": {"Si1": 2.03, "H2": -0.64, "H3": -0.65, "H4": -0.65, "Si5": 0.96, "H6": -0.62, "H7": 0.05, "H8": -0.58, "Cl9": -0.48}, "work_function_eV": {"clean": 4.98, "with_it": 4.82}, "d_band_centre_of_the_bonded_atoms_when_clean_eV": 0.61, "largest_move_of_a_slab_atom_Å": 0.15, "wavenumbers_cm-1": "823i 58 65 76 127 133 156 179 187 263 429 435 480 493 570 650 691 813 831 890 907 1175 1241 2098 2134 2147 2151", "structure_Å": "Si1 0.00 0.00 2.64; H2 0.35 -0.21 4.07; H3 -1.25 -0.75 2.31; H4 -0.21 1.46 2.40; Si5 1.79 -0.83 1.35; H6 2.94 -1.22 2.24; H7 3.04 1.08 1.21; H8 1.24 -2.30 0.80; Cl9 4.33 2.03 1.47; Nb(s) 1.69 -2.03 -1.11; Si(s) 2.51 0.49 -0.47; Nb(s) 4.94 1.56 -1.11"}}, "run_times": ["a search for a fragment's poses with the learned potential PET-MAD (95 atoms): 325 s on 16 vCPUs (AMD EPYC).", "a search for a step's saddles with the learned potential PET-MAD (96 atoms): 2,783 s on 16 vCPUs (AMD EPYC).", "rev-vdW-DF2 search for a saddle and its ends in our DFT code, with the learned potential PET-MAD choosing the steps, 2 runs (96 atoms): 287 to 809 s each on 16 vCPUs (AMD EPYC).", "rev-vdW-DF2 relaxation of a slab in our DFT code (87 atoms): 33 s on 16 vCPUs (AMD EPYC).", "rev-vdW-DF2 single point on a slab in our DFT code, with a search for lower electronic states, 3 runs (87 to 96 atoms): 16 to 284 s each on 16 vCPUs (AMD EPYC).", "r²SCAN+rVV10 single point on a slab in our DFT code, with a search for lower electronic states, 2 runs (87 to 96 atoms): 89 to 200 s each on 16 vCPUs (AMD EPYC, Intel Xeon).", "optB88-vdW single point on a slab in our DFT code, with a search for lower electronic states, 2 runs (87 to 96 atoms): 48 to 82 s each on 16 vCPUs (AMD EPYC).", "RPBE single point on a slab in our DFT code, with a search for lower electronic states, 2 runs (87 to 96 atoms): 24 to 66 s each on 16 vCPUs (AMD EPYC).", "searches for saddles and their ends with a learned potential, and not DFT (96 atoms): 26 s on one shared H100.", "rev-vdW-DF2 force constants of an adsorbate by finite differences in our DFT code, 2 runs (96 atoms): 495 to 524 s each on 16 vCPUs (AMD EPYC)."]}